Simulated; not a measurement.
{"fragment": "Ru(acac)3", "formula": "RuC15H21O6", "covered_by": "acac*, 2 in the cell, or 1.2 a nm²", "abbreviations": {"acac": "acetylacetonate, C5H7O2"}, "face": "RuAl(100)", "about": "Part of a network of reactions for the thermal atomic layer deposition of RuAl on itself. The slab was cut from the crystal at rev-vdW-DF2's lattice (a = 2.993 Å), and is 8.8 Å thick, with its lowest 57% of atoms held and Al outermost. In rev-vdW-DF2 it had the lowest surface energy of 8 endings of 5 low-index faces that aren't polar, each in its smallest cell, at chemical potentials midway between those of the film's equilibria with its two neighbouring solids. In rev-vdW-DF2's tests of this slab with Cl, CO and an adatom, a finer k-mesh than the energies' moved an energy of adsorption by up to 0.02 eV (0.9%), a wider cell (where the site was the same) by 0.02 eV (0.9%), and more held layers by 0.02 eV (1.2%), where the percentages are of those energies' mean size.", "method": "Plane-wave PAW DFT in our DFT code. rev-vdW-DF2 made the structures and vibrations, from starts that learned potentials proposed, and r²SCAN+rVV10, optB88-vdW and RPBE are single points on those structures. optB88-vdW is close kin to rev-vdW-DF2, so their agreement shows little. RPBE has no dispersion, so it binds large fragments too weakly, to the slab and to each other. A star marks what is adsorbed. Energies are electronic, with no zero-point energy unless they say so. PET-MAD ran with D3 dispersion. The slab is Al72Ru54, with its lowest 72 atoms held, in a cell of 1.61 nm² by 30 Å, with a dipole correction. Its k-mesh is 2×2 shifted for structures and 3×3 for energies, which are extrapolated from a Gaussian smearing of 0.2 eV. Each energy had a search for lower electronic states. rev-vdW-DF2's also tested for a magnet, and the other methods have spin only where it found one. In a bond or a structure the slab's atoms are marked (s) and the layer's (l), and z is from the slab's highest atom under the layer alone. Atoms count as bonded within 1.22 times the sum of their covalent radii plus 0.1 Å, and hollows of different stacking aren't told apart. Wavenumbers are with the slab held still, so by the reduced mass the stretch of a bond to one of its atoms is too low, by up to about half where that atom is much the lighter. The layer is held still too, so the stretch of a heavy atom's bond to one of its light atoms can be several times too low. The layer's copies are spectators, and whatever the equation names is added to them. Every structure has that same count, which stay whole on the slab but are arranged anew, and its energy is taken against the layer alone, as its own search arranged it, which needn't be the lowest way. What is added can squeeze the spectators into the rest of a small cell, which can cost more than on a wide face at this coverage. Only a metal atom that is added, bare or in a complex, may bond to spectators, and not if one of its ligands is their like. Any other bond to one counts as another species, and so as another step. Whether such a layer would form, or last at a process's temperature, isn't tested here.", "the_layer_alone_in_rev-vdW-DF2": {"copies_by_their_bonds": {"O to 1 Al (×2)": 2}}, "known_errors": ["Against 9 binding energies of H, O and small molecules on Ru, Rh and Ir, derived from measurements, the mean absolute error was 0.33 eV (29% of the mean size) in rev-vdW-DF2, 0.49 (43%) in r²SCAN+rVV10, 0.33 (29%) in optB88-vdW and 0.29 (25%) in RPBE. In rev-vdW-DF2, all of them were too strong. RPBE's error is mostly that of NH₃ and two alkanes, which it binds too weakly or not at all. In rev-vdW-DF2, 7 differences between them of over 0.2 eV (0.61 on average) were 25% off, and 100% had the right sign. So rev-vdW-DF2 missed our pass mark (0.2 eV and 25%, with differences under 50% off and 85% right in sign). Trends between faces are barely tested. No measured case had a halogen, a precursor or a large ligand, or was on Mo or a compound.", "In all 26 whole reactions that were checked against tabulated enthalpies (of metal halides, carbonyls and RuO₄), all four methods put the way from the gaseous precursor to the film too far uphill, by a mean 1.6 to 1.9 eV a molecule (47% to 57% of the mean size). Their spread doesn't show this error, and how it's shared among the steps is unknown.", "That check is of clean faces. Among spectators only two values were checked, water's binding among O on Ru and CO's barrier to burning among O on Rh (with 0.44 of a layer, against the measured 0.5), and the mean absolute error was 0.18 eV (20% of the mean size) in rev-vdW-DF2, 0.33 (37%) in r²SCAN+rVV10, 0.18 (21%) in optB88-vdW and 0.27 (30%) in RPBE. These are too few for a pass.", "A lower arrangement may exist. A fragment that is no step's reactant has seldom had such a start.", "Of 161 random states and tops on covered faces, a search twice as long from another seed found one lower by over 0.1 eV for 29 (18%), by 1.12 eV at most, and only a higher one for 25. It found one for 1 of the 2 that had none.", "In 14 random cases with no spin in the narrower cells, VASP's r²SCAN+rVV10 gave the saddles' heights over their two ends within 0.008 eV of this program's on average (1.0% of their mean size), and 0.04 eV at worst."], "search": "The learned potential PET-MAD relaxed 56 starts, and then 32 changes to the lowest. The starts brought the free molecule down onto the layer or into a hole in it, or took its poses from the clean face, so a lower form may lie behind a barrier. Another learned potential relaxed the lowest again. DFT relaxed 2 of the proposed structures.", "reaction": "Ru(acac)3(g) → Ru(acac)3*", "its_energy_eV": {"covered": {"rev-vdW-DF2": -3.78, "r²SCAN+rVV10": -3.74, "optB88-vdW": -4.3, "RPBE": -0.52, "range": "3.78 eV, 123% of their mean size (0.56 eV without RPBE)", "signs": "agree"}, "clean": {"r²SCAN+rVV10": -3.42, "optB88-vdW": -3.85, "RPBE": -0.87}}, "rise_from_the_clean_face_eV": {"r²SCAN+rVV10": -0.32, "optB88-vdW": -0.45, "RPBE": 0.35, "signs": "differ, but only by RPBE's"}, "in_rev-vdW-DF2": {"bonded": "C to 1 Al (×2); O to 1 Al (×3)", "bonded_on_the_clean_face": "C to 1 Al; O to 1 Al (×3)", "bonds_to_the_slab_Å": {"C20–Al(s)": [2.19], "O21–Al(s)": [1.85], "C24–Al(s)": [2.49], "O29–Al(s)": [1.84], "O43–Al(s)": [1.91]}, "own_bonds_Å": {"C2–C6": 1.51, "Ru1–O7": 2.01, "C6–O7": 1.28, "C6–C8": 1.41, "C8–C10": 1.4, "C10–C11": 1.51, "Ru1–O15": 1.99, "C10–O15": 1.28, "C16–C20": 1.52, "Ru1–O21": 2.1, "C20–O21": 1.45, "C20–C22": 1.45, "C22–C24": 1.39, "C24–C25": 1.5, "Ru1–O29": 2.2, "C24–O29": 1.4, "C30–C34": 1.5, "Ru1–O35": 2.0, "C34–O35": 1.27, "C34–C36": 1.43, "C36–C38": 1.38, "C38–C39": 1.49, "Ru1–O43": 2.33, "C38–O43": 1.34}, "bader_charge_e": -2.59, "bader_charges_e": {"Ru1": 1.3, "C2": 0.02, "C6": 0.73, "O7": -1.08, "C8": -0.07, "C10": 0.72, "C11": 0.02, "O15": -1.06, "C16": 0.03, "C20": 0.01, "O21": -1.24, "C22": -0.07, "C24": 0.27, "C25": 0.03, "O29": -1.28, "C30": 0.01, "C34": 0.76, "O35": -1.07, "C36": -0.06, "C38": 0.61, "C39": -0.0, "O43": -1.31}, "work_function_eV": {"the_layer_alone": 2.9, "with_it": 2.92}, "to_the_nearest_spectators_Å": ["H18–H(l) 2.15", "H41–C(l) 2.80"], "structure_Å": "Ru1 0.00 0.00 2.88; C2 -1.55 2.78 5.76; H3 -0.70 3.48 5.75; H4 -2.36 3.24 5.16; H5 -1.91 2.65 6.79; C6 -1.15 1.47 5.14; O7 -0.60 1.58 3.98; C8 -1.38 0.27 5.83; H9 -1.83 0.35 6.82; C10 -1.11 -1.03 5.36; C11 -1.44 -2.23 6.22; H12 -0.54 -2.85 6.36; H13 -2.19 -2.85 5.71; H14 -1.83 -1.94 7.20; O15 -0.62 -1.34 4.22; C16 -3.78 -0.86 2.86; H17 -3.38 -0.52 3.83; H18 -4.45 -1.71 3.01; H19 -4.37 -0.03 2.43; C20 -2.64 -1.24 1.92; O21 -1.77 -0.10 1.75; C22 -1.98 -2.49 2.21; H23 -2.63 -3.28 2.60; C24 -0.65 -2.84 2.06; C25 -0.07 -4.04 2.76; H26 0.31 -3.71 3.74; H27 0.77 -4.47 2.19; H28 -0.83 -4.82 2.91; O29 0.31 -1.86 1.75; C30 4.05 0.15 4.35; H31 4.72 -0.07 3.50; H32 3.91 -0.78 4.92; H33 4.55 0.90 4.97; C34 2.73 0.65 3.84; O35 1.79 -0.21 3.76; C36 2.55 2.03 3.54; H37 3.22 2.73 4.07; C38 1.57 2.60 2.76; C39 1.25 4.05 2.90; H40 0.19 4.13 3.21; H41 1.88 4.54 3.65; H42 1.32 4.60 1.94; O43 0.85 1.91 1.87; Al(s) -3.43 -1.72 -0.07; Al(s) -1.45 0.33 -0.03; Al(s) -1.39 -3.77 -0.13; Al(s) 0.70 -1.73 -0.04; Al(s) 0.71 2.39 0.03; H(l) -6.20 -2.37 4.08; C(l) 3.50 6.82 3.74"}, "run_times": ["a search for a fragment's layers with the learned potential PET-MAD (266 atoms): 10,473 s on 16 vCPUs (AMD EPYC).", "anneals by molecular dynamics, and relaxations with a learned potential, and not DFT (154 atoms): 122 s on one shared H100.", "relaxations with a learned potential, and not DFT, 2 runs (154 to 197 atoms): 2 to 4 s each on one shared H100.", "rev-vdW-DF2 relaxation of a slab in our DFT code, 6 runs (154 to 197 atoms): 218 to 863 s each on 16 vCPUs (AMD EPYC, Intel Xeon).", "rev-vdW-DF2 single point on a slab in our DFT code, with a search for lower electronic states, 3 runs (154 to 197 atoms): 51 to 1,058 s each on 16 vCPUs (AMD EPYC).", "a search for a fragment's poses with the learned potential PET-MAD (169 atoms): 2,971 s on 16 vCPUs (AMD EPYC).", "a search for a fragment's poses among spectators with the learned potential PET-MAD (197 atoms): 1,439 s on 16 vCPUs (AMD EPYC).", "r²SCAN+rVV10 single point on a slab in our DFT code, with a search for lower electronic states, 2 runs (154 to 197 atoms): 383 to 604 s each on 16 vCPUs (AMD EPYC, Intel Xeon).", "optB88-vdW single point on a slab in our DFT code, with a search for lower electronic states, 2 runs (154 to 197 atoms): 145 to 166 s each on 16 vCPUs (AMD EPYC).", "RPBE single point on a slab in our DFT code, with a search for lower electronic states, 2 runs (154 to 197 atoms): 65 to 167 s each on 16 vCPUs (AMD EPYC).", "rev-vdW-DF2 force constants of an adsorbate by finite differences in our DFT code, 8 runs (197 atoms): 1,010 to 3,787 s each on 16 vCPUs (AMD EPYC, Intel Xeon)."]}